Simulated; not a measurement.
{"step": "Si–H + NH₃ → Si–NH₂ + H₂", "site": "a dangling bond on Si, backed by three Si (a model of the Pb1 centre)", "place": "0.6 Å into the Si from interface 2, Si(001) under SiO₂", "stack": "SiO₂ on Si(001)", "series": ["a molecule that takes the H off one passivated site (at H136, a dangling bond on Si, backed by three Si (a model of the Pb1 centre)) in a stack of SiO₂ on Si(001), by the molecule", "the step X–H + NH₃ → X–NH₂ + H₂ (X is the site's own atom), at the dangling bonds in a stack of SiO₂ on Si(001)"], "model": "The clean cell has 258 atoms and is 12.2 × 12.2 Å in the plane. It repeats 18 Å of Si and 12 Å of amorphous SiO₂, with no vacuum. In the plane the Si has r²SCAN's lattice constant (a = 5.444 Å). The film is one small, fully bonded network of about 2.3 g/cm³, which stands in for the glass. The channel's atoms with one, two and three bonds to O number 2, 6 and 2 at interface 1, and 4, 5 and 2 at interface 2. The cell is one of 48 networks that were annealed by switching bonds under a model of springs, with six H atoms on chosen sorts of site. The learned potential PET-MAD relaxed the lowest, and r²SCAN chose among eight for a low energy, a clean gap, a small field in the channel and a usual density. The cell was aged until 47 anneals and pushes with PET-MAD proposed nothing that r²SCAN put 0.01 eV lower. r²SCAN then relaxed its atoms and its period. A real interface has many local structures, and this is only one.", "method": "Plane-wave PAW DFT in our DFT code, with waves that fade out about a cutoff of 510 eV and end at 561, the one k-point (¼, ¼, ¼) and 0.01 eV of Gaussian smearing. A model of springs sketched routes for this step, with its possible partners and the sides from which they meet. PET-MAD and another learned potential followed those, and proposed 5 routes. The meta-GGA r²SCAN took a single point at each one's top, and relaxed the ends of the lowest 4, with all atoms free in a fixed lattice. It ran a climbing-image nudged elastic band of five inner images on 2 of them, and the one with about the lowest top is given, with a preference for the named bonds and for low ends. The screened hybrid HSE06 then relaxed that route's ends and band again. The values in the double range-separated hybrid HISS are single points on HSE06's structures. The values in r²SCAN+rVV10 and the GGA RPBE are single points on r²SCAN's structures. The periodic images of each stage's fitted dipole are removed by this study's own model of layered dielectrics. Every functional's start, top and end were solved with a search for lower electronic states. This is one step at one site of one model, and another mechanism can be lower. The energies have no vibrations, tunnelling or temperature.", "known_errors": "Against 10 measured activation energies of H₂'s reaction with dangling bonds and of the H's loss, with zero-point terms, HSE06 was 0.35 eV off on average (16% of their size). That missed our marks, but beat predicting no change between like cases. The others' mean misses were: HISS 0.36 eV (17%), r²SCAN 0.39 eV (18%). At the Si and Ge of a channel, its barriers counted from H₂ in the gas were on average 0.33 eV too low (21%), and its energies to free an H atom 0.48 eV too high (18%). Some of the measured barriers count from H₂ dissolved in the oxide, which could move that first error by 0.1 eV (6%) either way. Those are all in Si, SiGe, SiC or SiO₂, and no other material's, passivant's or step's energy was checked. In 162 cases drawn at random, a wider search from another seed found a top over 0.1 eV lower in r²SCAN for 11, by up to 1.05 eV (65% of its barrier). In 124 cases, VASP's r²SCAN barrier on the same structures differed by 0.01 eV on average (0.9%).", "notes": ["In HSE06 and r²SCAN the program warned that an end may lie above its minimum, which would make the barrier from it too low.", "In HSE06 the path passes a well of at least 0.38 eV, so it is more than one step, and only one of its tops was climbed.", "In HSE06 the path dips at least 0.38 eV under its start on that side of the top, so the barrier from that dip is higher.", "In r²SCAN the path passes a well of at least 0.36 eV, so it is more than one step, and only one of its tops was climbed.", "In r²SCAN the path dips at least 0.36 eV under its start on that side of the top, so the barrier from that dip is higher."], "conventions": "The reaction energy is the end's less the start's. Each is this route's own local minimum, with the reactants or the products side by side, and their lowest form can lie well under it. Atoms keep their numbers in the clean stack, but for added ones and the site's own H, which follow those, and z runs across the layers. Each near atom is given in one periodic image, so a bond may cross the cell's edge. An IAO charge is an atom's charge in our DFT code's intrinsic atomic orbitals.", "bonds_in_HSE06": {"broken": ["Si7–H259", "N260–H263"], "formed": ["Si7–N260", "H259–H263"]}, "barrier_eV": {"HSE06": 0.79, "HISS": 0.97, "r²SCAN": 0.82, "r²SCAN+rVV10": 0.83, "RPBE": 0.64}, "reverse_barrier_eV": {"HSE06": 1.52, "HISS": 1.73, "r²SCAN": 1.56, "r²SCAN+rVV10": 1.54, "RPBE": 1.44}, "reaction_energy_eV": {"HSE06": -0.73, "HISS": -0.76, "r²SCAN": -0.73, "r²SCAN+rVV10": -0.71, "RPBE": -0.8}, "eV over the neutral passivated site alone and NH₃ in the gas": {"start": {"HSE06": 1.18, "HISS": 1.11, "r²SCAN": 0.92, "r²SCAN+rVV10": 0.65, "RPBE": 1.76}, "top": {"HSE06": 1.97, "HISS": 2.07, "r²SCAN": 1.74, "r²SCAN+rVV10": 1.48, "RPBE": 2.4}, "end": {"HSE06": 0.44, "HISS": 0.35, "r²SCAN": 0.18, "r²SCAN+rVV10": -0.06, "RPBE": 0.96}}, "agreement_of_the_functionals": {"spread_of_the_barrier": "0.33 eV, or 42% of HSE06's barrier", "all_give_the_reaction_energy_one_sign": true}, "paths": {"HSE06": {"distance_along_it_angstrom": [0.0, 2.22, 4.67, 8.05, 10.71, 13.16, 16.42], "uncorrected_energy_eV": [0.0, -0.38, -0.04, 0.11, 0.79, 0.04, -0.73], "lengths_angstrom": {"Si7–H259": [1.48, 1.49, 1.48, 1.56, 2.32, 2.25, 4.1], "Si7–N260": [3.59, 3.37, 2.76, 1.89, 1.81, 1.72, 1.71], "H259–H263": [1.98, 1.83, 2.02, 2.2, 1.08, 0.74, 0.74], "N260–H263": [1.01, 1.02, 1.01, 1.02, 1.27, 2.5, 3.13]}}, "r²SCAN": {"distance_along_it_angstrom": [0.0, 2.17, 4.96, 8.09, 11.05, 12.92, 16.25], "uncorrected_energy_eV": [0.0, -0.36, 0.14, 0.14, 0.82, 0.21, -0.73], "lengths_angstrom": {"Si7–H259": [1.49, 1.49, 1.48, 1.55, 2.33, 2.23, 3.81], "Si7–N260": [3.66, 3.39, 2.64, 1.9, 1.82, 1.72, 1.72], "H259–H263": [2.01, 1.83, 2.13, 2.17, 1.08, 0.74, 0.74], "N260–H263": [1.01, 1.02, 1.01, 1.02, 1.27, 2.38, 2.94]}}}, "hydrogen's_vibrations_in_r²SCAN": {"moving_atoms_with_all_others_held": ["H259", "H263"], "harmonic_modes_per_cm": {"start": [622, 675, 893, 1248, 2171, 3494], "top": ["1186i", 814, 985, 1396, 1458, 1625], "end": [217, 379, 414, 487, 587, 4442]}, "zero_point_energy_to_add_eV": {"barrier": {"H": -0.175, "D": -0.124}, "reverse_barrier": {"H": -0.015, "D": -0.011}, "reaction_energy": {"H": -0.16, "D": -0.113}}}, "rates": {"about": "Estimates as (kT/h) exp(−barrier/kT), with any zero-point term above, and with no entropy or tunnelling. They are for atoms that already lie as at that end, so the supply of a reactant isn't in them. A barrier under 0.15 eV has none, nor has a path with no top between its ends, or an end that is held or that lies over a dip. The isotope ratio is from the harmonic partition functions of the modes above. An error of 0.1 eV is a factor of 18 at 125 °C, and of 6 at 400 °C.", "reverse at 125 °C": {"log10_per_second": {"HSE06": -6.1, "HISS": -8.8, "r²SCAN": -6.6, "r²SCAN+rVV10": -6.4, "RPBE": -5.1}, "spread_in_decades": 3.7, "rate_over_that_with_D_for_every_moving_H": 2.3}, "reverse at 400 °C": {"log10_per_second": {"HSE06": 1.9, "HISS": 0.3, "r²SCAN": 1.6, "r²SCAN+rVV10": 1.7, "RPBE": 2.5}, "spread_in_decades": 2.2, "rate_over_that_with_D_for_every_moving_H": 2.1}}, "electrons_in_HSE06": {"gap of Si, eV": 1.13, "start": {"iao_charges": {"H259": -0.08, "N260": -0.81, "H261": 0.29, "H262": 0.25, "H263": 0.29, "Si7": -0.01}}, "top": {"iao_charges": {"H259": -0.31, "N260": -0.75, "H261": 0.33, "H262": 0.32, "H263": 0.22, "Si7": 0.29}}, "end": {"iao_charges": {"H259": 0.0, "N260": -0.92, "H261": 0.3, "H262": 0.3, "H263": 0.01, "Si7": 0.39}}}, "ends_in_HSE06": {"start": [{"atom": "H259", "bonds_angstrom": {"Si7": 1.483}}, {"atom": "N260", "bonds_angstrom": {"H263": 1.005, "H262": 1.008, "H261": 1.009}, "bond_angles_degrees": [105.9, 107.1, 107.9]}, {"atom": "H261", "bonds_angstrom": {"N260": 1.009}}, {"atom": "H262", "bonds_angstrom": {"N260": 1.008}}, {"atom": "H263", "bonds_angstrom": {"N260": 1.005}}, {"atom": "Si7", "bonds_angstrom": {"H259": 1.483, "Si17": 2.345, "Si16": 2.384, "Si8": 2.4}, "bond_angles_degrees": [106.2, 108.6, 108.9, 109.7, 110.1, 113.2]}], "end": [{"atom": "H259", "bonds_angstrom": {"H263": 0.741}}, {"atom": "N260", "bonds_angstrom": {"H261": 1.007, "H262": 1.009, "Si7": 1.714}, "bond_angles_degrees": [108.9, 117.9, 118.5]}, {"atom": "H261", "bonds_angstrom": {"N260": 1.007}}, {"atom": "H262", "bonds_angstrom": {"N260": 1.009}}, {"atom": "H263", "bonds_angstrom": {"H259": 0.741}}, {"atom": "Si7", "bonds_angstrom": {"N260": 1.714, "Si17": 2.341, "Si16": 2.357, "Si8": 2.431}, "bond_angles_degrees": [104.3, 107.3, 108.2, 108.7, 108.8, 119.1]}]}, "near_atoms_in_HSE06_angstrom": {"start": {"H263": [-1.23, -3.13, -0.72], "H259": [-0.47, -1.46, 0.03], "N260": [-1.48, -4.02, -0.31], "H262": [-1.2, -3.96, 0.66], "H261": [-0.92, -4.72, -0.76], "Si7": [0.32, -1.35, 1.28], "O205": [0.71, 1.18, -1.4], "Si8": [2.55, -0.66, 0.72], "O217": [-0.67, 2.72, 0.08], "Si160": [1.7, 0.06, -2.0], "Si17": [-0.73, 0.31, 2.56], "Si174": [0.71, 2.66, -0.77], "Si4": [-1.57, 2.14, 1.33], "O191": [0.88, -1.29, -2.31], "O257": [-3.03, 1.59, 0.84], "O134": [3.07, 0.56, 1.63], "O209": [1.61, -3.61, -1.19], "O135": [3.6, -1.82, 1.08], "Si170": [1.49, -2.77, -2.57], "O240": [-3.53, -0.92, -2.54], "O215": [-1.89, -2.76, -2.54], "Si16": [0.38, -3.37, 2.54], "O204": [-3.75, -2.47, -0.46], "Si143": [-3.41, -2.45, -2.05], "O242": [-3.72, 1.64, -2.58], "Si147": [-3.59, 0.34, -3.54], "O258": [-2.38, 0.61, -4.58], "O229": [0.42, -3.48, -3.57], "Si144": [2.17, -4.93, -0.42], "Si163": [-1.19, -3.43, -3.83], "Si6": [0.68, -5.4, 1.34], "Si25": [-1.53, -3.93, 3.82], "Si14": [-3.32, -4.59, 2.35], "Si5": [-2.35, 5.72, 1.26], "O185": [-0.75, 6.01, 0.89], "O250": [-0.32, 5.88, -2.49], "Si169": [-1.66, 5.8, -3.38]}, "top, those over 0.1 Å from the start": {"H263": [0.0, 0.0, 0.0], "H259": [0.76, 0.61, 0.45], "N260": [-0.67, -1.08, -0.05], "H262": [-1.66, -0.91, 0.05], "H261": [-0.48, -1.61, -0.89], "Si7": [0.26, -1.41, 1.47], "O205": [0.78, 1.28, -1.83], "Si8": [2.38, -0.6, 0.75], "O217": [-0.69, 2.6, -0.02], "Si160": [1.77, 0.05, -2.12], "Si174": [0.72, 2.58, -0.86], "O191": [0.91, -1.29, -2.48], "O209": [1.53, -3.53, -1.19], "O135": [3.47, -1.81, 1.04], "O240": [-3.24, -1.06, -2.47], "O215": [-1.75, -3.08, -2.36], "Si16": [0.25, -3.45, 2.57], "O204": [-3.56, -2.68, -0.38], "Si143": [-3.26, -2.6, -1.98], "O242": [-3.64, 1.49, -2.49], "Si147": [-3.45, 0.2, -3.46], "O258": [-2.29, 0.56, -4.53], "O229": [0.48, -3.56, -3.63], "Si163": [-1.15, -3.55, -3.79], "Si6": [0.57, -5.35, 1.25], "Si25": [-1.62, -3.98, 3.87], "O185": [-0.92, 6.29, 0.68]}, "end, those over 0.1 Å from the start": {"H263": [-1.71, 0.85, -1.71], "H259": [-1.19, 0.48, -2.08], "N260": [-0.87, -1.62, 0.03], "H262": [-1.12, -0.83, -0.56], "H261": [-0.76, -2.43, -0.55], "O205": [0.91, 1.18, -1.36], "Si160": [1.81, 0.02, -2.01], "O191": [0.91, -1.26, -2.42], "O134": [2.95, 0.68, 1.51], "O135": [3.63, -1.73, 1.19], "O240": [-3.37, -1.06, -2.54], "O215": [-1.83, -3.06, -2.38], "O204": [-3.69, -2.71, -0.45], "Si143": [-3.34, -2.59, -2.02], "O242": [-3.72, 1.52, -2.55], "Si147": [-3.54, 0.22, -3.5], "Si163": [-1.17, -3.55, -3.78], "Si6": [0.59, -5.28, 1.29], "Si5": [-2.39, 5.82, 1.23], "O185": [-0.89, 6.35, 0.72]}}, "other_routes_in_r²SCAN": ["Its top lies 0.42 eV under the given one's, and in it Si4–N260 also breaks, N260–H263 doesn't change as named, Si2–H259 also forms and H259–H263 doesn't change as named."], "run_times": ["r²SCAN relaxation in our DFT code (258 atoms): 66 s on 16 vCPUs (AMD EPYC).", "r²SCAN single point with a search for lower states in our DFT code, 4 runs (258 to 262 atoms): 119 to 285 s each on 16 vCPUs (AMD EPYC, Intel Xeon).", "sketches of the reaction's routes from a model of springs: 4 s on 2 vCPUs (AMD EPYC).", "searches for saddles and their ends with a learned potential, and not DFT (262 atoms): 128 s on one shared H100.", "r²SCAN single point in our DFT code, 5 runs (262 atoms): 44 to 81 s each on 16 vCPUs (AMD EPYC, AMD EPYC 9755, Intel Xeon).", "r²SCAN relaxation of a reaction's end in our DFT code, 10 runs (262 atoms): 84 to 286 s each on 16 vCPUs (AMD EPYC, Intel Xeon).", "search of the reaction's routes with the learned potential PET-MAD (262 atoms): 1,084 s on 16 vCPUs (Intel Xeon).", "r²SCAN elastic band in our DFT code, 2 runs (262 atoms): 1,576 to 2,523 s each on 16 vCPUs (AMD EPYC, Intel Xeon).", "HSE06 relaxation in our DFT code (258 atoms): 20 s on one H100.", "HSE06 single point with a search for lower states in our DFT code (258 atoms): 34 s on one H200.", "HSE06 relaxation of a reaction's end in our DFT code, 2 runs (262 atoms): 622 to 1,216 s each on 16 vCPUs (AMD EPYC, Intel Xeon).", "HSE06 elastic band in our DFT code (262 atoms): 162 s on one H100.", "HSE06 single point with a search for lower states in our DFT code, 3 runs (262 atoms): 889 to 1,946 s each on 32 vCPUs (Intel Xeon).", "HISS single point with a search for lower states in our DFT code, 3 runs (262 atoms): 569 to 1,534 s each on 32 vCPUs (AMD EPYC, Intel Xeon).", "HISS single point with a search for lower states in our DFT code (258 atoms): 60 s on one H200.", "RPBE single point with a search for lower states in our DFT code, 4 runs (258 to 262 atoms): 65 to 199 s each on 16 vCPUs (AMD EPYC, AMD EPYC 9755, Intel Xeon).", "r²SCAN+rVV10 single point with a search for lower states in our DFT code, 4 runs (258 to 262 atoms): 100 to 201 s each on 16 vCPUs (AMD EPYC, Intel Xeon).", "r²SCAN displacements of hydrogen in our DFT code, 3 runs (262 atoms): 306 to 1,100 s each on 16 vCPUs (AMD EPYC, Intel Xeon)."]}